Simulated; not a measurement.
{"formula": "CuCrGeS4", "space_group": "Imma", "property": "band gap and magnetic moments under pressure", "method": {"name": "r²SCAN, from cells of slightly less and more volume with the shape and atoms relaxed, at 0 K", "program": "dft", "known_error": "In our tests of r²SCAN on nine mostly stiff crystals without moments, the gap's dE/d ln V was on average 1.0 eV from the measured one and its dE/dP 7 meV per GPa, though a soft crystal's error per GPa can be many times that, and those tests say nothing of a magnet's slopes."}, "notes": ["The remaining notes are on the crystal's structure and ground state.", "r²SCAN can choose the wrong magnetic order, or give one to a crystal that really has none."], "caution": "Some of these results are doubtful; see the notes after them.", "structure": {"cell": {"a": 7.017, "b": 7.063, "c": 9.866}, "sites": [["Cu", "4e", 0, 0.25, 0.6314], ["Cr", "4c", 0.25, 0.25, 0.25], ["Ge", "4a", 0, 0, 0], ["S", "8h", 0, 0.0179, 0.2426], ["S", "8i", 0.2396, 0.25, 0.0072]], "relaxed_in": "r²SCAN", "starting_structure": "a calculated one from the Alexandria database"}, "values": {"gap_slope_with_pressure_meV_per_GPa": 5.6, "gap_slope_with_log_volume_eV": -0.53, "least_direct_gap_slope_with_log_volume_eV": -0.53, "log_moment_slope_with_log_volume": 0.45, "hydrostatic_bulk_modulus_GPa": 95.3}, "ground_state": {"method": "r²SCAN", "program": "dft", "energy_above_hull_meV_per_atom": 0, "band_gap_eV": 0.3, "magnetic_order": "antiferromagnetic"}, "notes_on_the_results": {"notes": ["With 1% less and more volume (steps of 0.01 in ln V), and the shape and atoms relaxed, in the same magnetic order, the pressure changes by +0.97 and −0.93 GPa, which is a bulk modulus of 95.3 GPa. Each 1% of volume changes a by 0.36%, b by 0.33% and c by 0.31%.", "The r²SCAN gap changes by +5 meV when squeezed and by −5 meV when stretched, so dE/d ln V is −0.53 eV and dE/dP is 5.6 meV per GPa.", "The gap stays direct, so the least direct gap has nearly the same slope.", "The integral of the spin density's size, which is 0.49 μB per atom, changes by −0.44% when squeezed and by +0.45% when stretched, so d ln m/d ln V is 0.45.", "A slope of under 1 eV in the volume is within the method's error, so even its sign is unsure.", "The remaining notes are on the crystal's structure and ground state.", "Without a U, the gap in r²SCAN of a compound with moments on an open d shell can be several times too narrow."]}, "run_times": {"this_property": ["r²SCAN relaxation in a fixed cell, 6 runs (28 atoms, 90 k-points, spin-polarised): from 31 s (1 step) to 42 s (4 steps) on 16 vCPUs (AMD EPYC), summing to 3.6 min.", "r²SCAN single point with band energies, 3 runs (28 atoms, 90 k-points, bands at 33 k-points, spin-polarised): 28 to 43 s each on 16 vCPUs (AMD EPYC), summing to 1.9 min.", "Together these used 88 vCPU-minutes."]}}